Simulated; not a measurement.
{"formula": "FeGa3", "space_group": "P4_2/mnm", "property": "relaxed structure and ground state", "method": {"name": "r²SCAN0", "program": "dft", "in_general": "The crystal is relaxed with density functional theory in a plane-wave PAW code, using r²SCAN0, a hybrid of r²SCAN with a quarter of exact exchange, with spin. DFT starts from a learned potential's guess (PET-MAD or PET-OMat) where that lies near the starting structure, and from the starting structure too where the guess goes far. A few collinear magnetic orders are tried wherever a moment survives, and the relaxation keeps the starting symmetry unless such an order lowers it. All this is at 0 K, for perfectly ordered crystals, without zero-point energy, spin–orbit coupling, a Hubbard U or long-range dispersion forces. Here r²SCAN relaxes each crystal first and searches its magnetic orders. r²SCAN0 then relaxes it again on a coarser k-mesh, and its energy is corrected to the usual mesh by the change that r²SCAN shows between the two. In HSE06, where we tested it, that leaves an error of about 2 meV per atom in an insulator, and up to 20 in a metal. Where both functionals give a crystal no moments and a gap of over 0.15 eV, and r²SCAN shows that the coarser mesh displaces its structure, that is corrected in the same way."}, "caution": "Some of these results are doubtful; see the notes after them.", "values": {"volume_Å3_per_atom": 15.12, "density_g_per_cm3": 7.28, "formation_energy_eV_per_atom": 0.176, "band_gap_eV": 1.74, "least_direct_gap_eV": 2.37, "magnetic_order": "none"}, "structure": {"cell": {"a": 6.142, "c": 6.413}, "sites": [["Fe", "4f", 0.157, 0.157, 0], ["Ga", "4c", 0, 0.5, 0], ["Ga", "8j", 0.3459, 0.3459, 0.2633]], "relaxed_in": "r²SCAN0", "starting_structure": "a measured one from the Crystallography Open Database", "before_relaxation": {"space_group": "P4_2/mnm", "cell": {"a": 6.263, "c": 6.555}, "sites": [["Fe", "4f", 0.1563, 0.1563, 0], ["Ga", "4c", 0, 0.5, 0], ["Ga", "8j", 0.3444, 0.3444, 0.262]]}}, "measured": ["Measured at an unlisted temperature: a = 6.263 Å and c = 6.555 Å (Häussermann et al., Journal of Solid State Chemistry 165, 94, 2002; COD 1534868). The relaxed volume is 5.9% smaller. In the measured cell, the relaxed fractional coordinates put every atom within 0.02 Å of its measured place."], "notes_on_the_results": {"notes": ["Relaxed FeGa₃: space group P4_2/mnm, 16 atoms in the primitive cell, 15.12 Å³ per atom, 7.28 g/cm³", "Neighbours: Fe has 8 Ga (2 at 2.32, 2 at 2.35 and 4 at 2.44 Å) and 1 Fe at 2.73 Å. Ga1 has 2 Fe at 2.32 Å (180° apart) and 8 Ga (4 at 2.78 and 4 at 2.87 Å). Ga2 has 3 Fe (1 at 2.35 and 2 at 2.44 Å) and 5 Ga (1 at 2.68, 2 at 2.78 and 2 at 2.87 Å).", "Formation energy: 0.176 eV per atom, from ferromagnetic bcc Fe (space group Im-3m) and α-Ga (space group Cmce).", "Magnetism: no moments. No lower state with moments came from a search in r²SCAN, or from a start with high spins in r²SCAN0.", "A second start, with a U on the open shells, didn't converge in at least one of the states that were compared. So a lower state may have been missed, which can lie 0.2 eV per atom below this one.", "r²SCAN had relaxed the crystal to 15.53 Å³ per atom.", "Band gap (r²SCAN0): 1.74 eV, indirect, from A to a point near k = (0, 0, 0.39). The least direct gap is 2.37 eV, at Γ. On this structure r²SCAN's gap is 0.59 eV, and its least direct gap is 0.89 eV. Here k is in the reciprocal axes of the conventional cell."]}, "run_times": {"this_calculation": ["r²SCAN single point, 5 runs (16 atoms): from 7 s (32 k-points) to 5.2 min (36 k-points, spin-polarised) on 4 vCPUs, summing to 7.0 min.", "r²SCAN relaxation (16 atoms, 5×5×5 k-mesh, 5 steps): 16 s on 16 vCPUs (AMD EPYC).", "r²SCAN0 single point, 3 runs (16 atoms): from 43 s (32 k-points) to 8.9 min (32 k-points, spin-polarised) on 16 vCPUs (AMD EPYC), summing to 11 min.", "r²SCAN0 single point, with its SCF unconverged, 2 runs (16 atoms, 32 k-points, spin-polarised): 73 s to 2.5 min each on 16 vCPUs (AMD EPYC).", "r²SCAN0 relaxation (16 atoms, 32 k-points, 5 steps): 9.7 min on 16 vCPUs (Intel Xeon).", "r²SCAN single point with band energies (16 atoms, 5×5×5 k-mesh, bands at 59 k-points): 12 s on 16 vCPUs (Intel Xeon).", "r²SCAN single point with band energies, 2 runs (16 atoms, 5×5×5 k-mesh): 13 s (bands at 6 k-points) and 14 s (bands at 10 k-points) on 4 vCPUs (AMD EPYC).", "r²SCAN0 single point with band energies (16 atoms, 54 k-points, bands at 4 k-points): 2.1 min on 16 vCPUs (AMD EPYC).", "Together these used 7.6 vCPU-hours."]}}